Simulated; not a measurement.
{"formula": "YbCuBi", "space_group": "P6_3/mmc", "property": "plasma frequency and Fermi velocity", "method": {"name": "r²SCAN", "program": "The DFT code and BoltzTraP2 26.3.1", "known_error": "In our tests on 28 metals, its plasma frequencies missed the measured ones by 13% in the median and were mostly too high, most of all in the magnets Fe and FeSn, at 1.7 and 2.6 times the measured."}, "notes": ["BoltzTraP2 interpolated the bands from 308 irreducible k-points. The sums over the Fermi surface are at 300 K, without spin–orbit coupling. The plasma frequency is Drude's, unscreened. All electrons are taken to have one mean free path λ, which isn't calculated. Correlations that make electrons heavier are left out.", "The remaining notes are on the crystal's structure and ground state.", "A real form can lie above another if it is made at high pressure or temperature. DFT can also misrank two forms, as r²SCAN puts rutile above anatase, and hcp Co above bcc.", "r²SCAN binds trivalent Yb too weakly, by about 0.6 eV for each Yb atom beyond its usual error, and divalent YbCl₂ by 0.4, in our tests against measurement. It also puts Yb's filled 4f levels too high, which narrows the gap of a compound of divalent Yb or closes it."], "caution": "The crystal's structure or ground state is in some doubt; see the notes after the results.", "values": {"plasma_frequency_eV": 2.07, "rms_fermi_velocity_1e5_m_per_s": 4.13, "resistivity_times_mean_free_path_1e-16_ohm_m2": 53.7, "lowest_plasma_frequency_eV": 1.18, "highest_plasma_frequency_eV": 2.4, "resistivity_times_mean_free_path_along_best_axis_1e-16_ohm_m2": 42.9, "resistivity_times_mean_free_path_along_worst_axis_1e-16_ohm_m2": 107}, "structure": {"cell": {"a": 4.562, "c": 7.921}, "sites": [["Yb", "2a", 0, 0, 0], ["Cu", "2c", "1/3", "2/3", 0.25], ["Bi", "2d", "1/3", "2/3", 0.75]], "relaxed_in": "r²SCAN", "starting_structure": "a calculated one from the Materials Project"}, "ground_state": {"method": "r²SCAN", "program": "dft", "energy_above_hull_meV_per_atom": 76, "magnetic_order": "none"}, "notes_on_the_results": {"notes": ["The plasma frequency is 2.40 eV in the ab plane and 1.18 along c, with a root mean square of 2.07. On their own k-mesh, these sums have 0.23 states per eV and atom at the Fermi level.", "The resistivity times λ is 42.9 × 10⁻¹⁶ Ω m² in the ab plane and 107 along c, with a harmonic mean of 53.7.", "The remaining notes are on the crystal's structure and ground state.", "Another structure of this formula, one from the Materials Project in space group P6_3mc, lies 18 meV per atom below the crystal.", "Spin–orbit coupling takes the ground state's density of states at the Fermi level from 0.24 to 1.85 per eV per atom. So large a change may come from a sharp peak, and is then unreliable."]}, "run_times": {"this_property": ["r²SCAN single point with band energies, 2 runs (6 atoms, 405 k-points): 13 s (bands at 56 k-points) and 20 s (bands at 135 k-points) on 4 vCPUs (AMD EPYC).", "r²SCAN single point with band energies, 3 runs (6 atoms, 405 k-points): from 9 s (bands at 308 k-points) to 12 s (bands at 320 k-points) on 16 vCPUs (AMD EPYC), summing to 33 s.", "BoltzTraP2, band interpolation and Boltzmann transport, 3 runs (6 atoms, 16 bands): from 20 s (308 irreducible k-points) to 25 s (135 irreducible k-points) on 4 vCPUs (AMD EPYC), summing to 66 s.", "Together these used 15 vCPU-minutes."]}}